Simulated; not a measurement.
{"formula": "Zn4Be3Si3O12S", "space_group": "P-43n", "property": "lattice thermal conductivity", "of": {"temperature_K": 600}, "method": {"name": "the phonons' Boltzmann equation with three-phonon, four-phonon and isotope scattering, and wave-like tunnelling between branches, on forces from r²SCAN", "program": "The DFT code, phono3py 4.13 and FourPhonon 1.3, with our own scripts for the force constants", "known_error": "In our test of r²SCAN near 300 K on 44 crystals that are bonded in three dimensions, it lay typically 13% above single crystals' measured values and 50% above polycrystals', and one in ten was off by a factor of 2."}, "notes": ["The crystal is taken as perfectly ordered, and any mixing of its elements on one kind of site, as in a solid solution, would usually lower the conductivity, and greatly if their masses differ widely.", "The conductivity is a mean over directions, for the perfect lattice as it is at 0 K, whether or not that survives to this temperature.", "The force constants were fitted to the forces in 32 randomly displaced supercells, with Born charges found by perturbation theory with r²SCAN.", "The strongest bonds set the cubic forces' share, which says little of a loosely held atom.", "The carriers' medians are weighted by the heat that each mode carries, and that of the free path needn't be the product of the other two. These medians follow whichever modes still carry the heat, so more scattering can raise them.", "Branches are counted from the lowest at each wavevector.", "The phonons' mesh has 125 wavevectors, and a listed mode's share of the heat is that of all its equivalent wavevectors together. The modes nearest Γ also stand for the longer waves that the mesh misses, so their shares, and those of the lowest frequencies, depend on the mesh.", "Tunnelling between branches is in the conductivity, and is left out of the shares of the heat and of the medians.", "Wavevectors q are in the reciprocal axes of the conventional cell.", "The remaining notes are on the crystal's structure and ground state.", "The gap in r²SCAN is typically 20 to 30% too narrow, by our tests."], "values": {"conductivity_W_per_m_K": 8.6, "isotopically_pure_conductivity_W_per_m_K": 8.6, "conductivity_in_100_nm_grains_W_per_m_K": 4.4, "frequency_below_which_heat_is_carried_in_100_nm_grains_cm-1": {"50%": 72, "90%": 158}, "percent_of_heat_by_the_lowest_three_branches_in_100_nm_grains": 73, "lattice_thermal_diffusivity_mm2_per_s": 2.8, "isochoric_heat_capacity_MJ_per_m3_K": 3.11, "heat_carriers": {"median_free_path_nm": 110, "median_speed_km_per_s": 3.5, "median_lifetime_ps": 22, "percent_of_heat_capacity_that_carries_half_the_heat": 0.33}, "frequency_below_which_heat_is_carried_cm-1": {"50%": 58, "90%": 105}, "percent_of_heat_by_frequency_cm-1": {"0 to 40": 19, "40 to 60": 24, "60 to 80": 29, "80 to 100": 15, "100 to 120": 5, "120 to 140": 2, "140 to 160": 2, "over 160": 5}, "percent_of_heat_by_branch": {"1": 36, "2": 29, "3": 20, "4": 1, "5": 3, "6": 1, "7 to 138": 8}, "modes_that_carry_the_most_heat": [{"branch": 3, "at": "q = (1/5, 0, 0)", "equivalent_wavevectors": 6, "frequency_cm-1": 60, "speed_km_per_s": 7.1, "lifetime_ps": 24, "percent_of_heat": 10.6}, {"branch": 1, "at": "q = (1/5, 1/5, 0)", "equivalent_wavevectors": 12, "frequency_cm-1": 42, "speed_km_per_s": 3.5, "lifetime_ps": 54, "percent_of_heat": 10.0}, {"branch": 1, "at": "q = (1/5, 0, 0)", "equivalent_wavevectors": 6, "frequency_cm-1": 34, "speed_km_per_s": 4.0, "lifetime_ps": 67, "percent_of_heat": 9.6}, {"branch": 2, "at": "q = (1/5, 0, 0)", "equivalent_wavevectors": 6, "frequency_cm-1": 34, "speed_km_per_s": 4.0, "lifetime_ps": 67, "percent_of_heat": 9.6}, {"branch": 3, "at": "q = (1/5, 1/5, 0)", "equivalent_wavevectors": 12, "frequency_cm-1": 86, "speed_km_per_s": 6.9, "lifetime_ps": 12, "percent_of_heat": 8.7}, {"branch": 2, "at": "q = (1/5, 1/5, 0)", "equivalent_wavevectors": 12, "frequency_cm-1": 48, "speed_km_per_s": 3.9, "lifetime_ps": 32, "percent_of_heat": 7.2}, {"branch": 1, "at": "q = (2/5, 1/5, 0)", "equivalent_wavevectors": 24, "frequency_cm-1": 67, "speed_km_per_s": 3.2, "lifetime_ps": 21, "percent_of_heat": 5.0}, {"branch": 1, "at": "q = (2/5, 1/5, 1/5)", "equivalent_wavevectors": 24, "frequency_cm-1": 72, "speed_km_per_s": 3.0, "lifetime_ps": 17, "percent_of_heat": 3.5}], "heat_capacity_weighted_anharmonic_linewidth_percent_of_frequency": 2.5, "cubic_forces_at_classical_thermal_displacements_percent_of_harmonic": 20, "four_phonon_percent_of_heat_carrying_phonons_scattering": 10, "tunnelling_percent_of_conductivity": 8}, "structure": {"cell": {"a": 8.102}, "sites": [["Zn", "8e", 0.1657, 0.1657, 0.1657], ["Be", "6c", 0.25, 0.5, 0], ["Si", "6d", 0.25, 0, 0.5], ["O", "24i", 0.0941, 0.3622, 0.6378], ["S", "2a", 0, 0, 0]], "relaxed_in": "r²SCAN", "starting_structure": "a calculated one from the Materials Project"}, "ground_state": {"method": "r²SCAN", "program": "dft", "energy_above_hull_meV_per_atom": 0, "magnetic_order": "none"}, "notes_on_the_results": {"notes": ["The conductivity would be 11% higher without four-phonon scattering, and unchanged in the relaxation-time approximation.", "Our own correction for the longest sound waves, which phono3py's mesh samples poorly, gives 22% of the conductivity.", "The grains' walls are taken to scatter every phonon. The conductivity in grains includes 0.73 W/(m K) of tunnelling, which was calculated again with the walls' scattering added to the modes' widths.", "Tunnelling isn't calculated again for the mean values without four-phonon scattering and with one isotope of each element, but is held at 0.73 W/(m K).", "By the fitted force constants, the lowest optical mode at Γ is 100 cm⁻¹, with 75% of its kinetic energy on Zn and 14% on S; and the lowest mode of the waves that double the cell, at X, is 77 cm⁻¹, moving the atoms mostly across the wavevector, with 55% of its kinetic energy on Zn, 24% on O and 11% on Si. A mode can be low because its atoms are heavy, so these shares needn't show which atom is held most loosely.", "A separate calculation of its harmonic spectrum, by frozen waves, found no imaginary mode at its own wavevectors."]}, "run_times": {"this_property": ["Drawing of randomly displaced supercells: 5 s on 4 vCPUs (AMD EPYC).", "r²SCAN single point, 36 runs: from 11 s (138 atoms, 4 k-points) to 40 s (230 atoms, 4 k-points) on 16 vCPUs, summing to 14 min.", "r²SCAN DFPT permittivity and Born charges with their ground state (46 atoms, 3×3×3 k-mesh, further k-points of its own for the field's response): 18 s on 16 vCPUs (AMD EPYC).", "phono3py and FourPhonon, phonon Boltzmann transport with three-phonon scattering and randomly sampled four-phonon processes, after a fit of force constants to given forces (46 atoms, 125 three-phonon q-points): 3.4 min on 16 vCPUs (AMD EPYC).", "Together these used 4.7 vCPU-hours."]}}